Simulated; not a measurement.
{"formula": "NaGaO2", "space_group": "Pna2_1", "property": "point defect", "of": {"defect": "Cl on O's site", "site": ["O", "4a", 0.1124, 0.1632, 0.4353]}, "method": {"name": "r²SCAN supercell at one k-point, searched from several starting structures in PBEsol, relaxed in VASP, given its energies by single points in our DFT code, corrected for its size, and set against HSE06's band edges", "program": "VASP 6.6.1 for the supercells' structures, with our DFT code for their energies, our DFT code for the band edges and the permittivity, and pydefect 0.10.1 for the correction", "known_error": "Twenty donors' levels were 0.15 eV from measured ones on average, but the seven deeper than 0.1 eV were 0.4 off and the worst 1.4; formation energies were 0.5 eV off for Schottky and Frenkel pairs, nearly all in halides, and a like calculation of neutral oxygen vacancies was 0.8 eV off. All those tests but the oxygen vacancies' had VASP's energies for the supercells, and not our DFT code's. The cells weren't relaxed again in our DFT code, which would usually change the energies only slightly."}, "notes": ["Charges from +1 to −1 were calculated, in a supercell of 64 atoms whose images lie 10.5 Å apart. There, at one mean-value k-point, away from Γ, VASP relaxed twelve defect structures with PBEsol, and then, with r²SCAN, the best at each charge that the defect held. A relaxation stops, often at its first step in the second functional, once it is predicted to gain under 4 meV more in the first or 8 meV in the second, and that gain is counted. One that runs out of steps may have up to 50 meV left. The size correction (after Kumagai and Oba) uses a static permittivity of 5.3 to 6.8 by axis. Of two sites it is on the one that is lowest at a charge of +1, by 0.01 eV in PBEsol. Its other charges were started only there, and on another site its levels may differ.", "The remaining notes are on the crystal's structure and ground state.", "The gap in r²SCAN is typically 20 to 30% too narrow, by our tests."], "caution": "Some of these results are doubtful; see the notes after them.", "structure": {"cell": {"a": 5.516, "b": 7.189, "c": 5.284}, "sites": [["Na", "4a", 0.0673, 0.1225, 0], ["Ga", "4a", 0.0639, 0.6262, 0.0159], ["O", "4a", 0.0398, 0.5888, 0.3617], ["O", "4a", 0.1124, 0.1632, 0.4353]], "relaxed_in": "r²SCAN", "starting_structure": "a measured one from the Crystallography Open Database"}, "values": {"host_band_gap_eV": 4.66, "stable_charges": [1, 0], "transition_levels": [{"charges": "+1/0", "above_valence_band_eV": 4.53, "below_conduction_band_eV": 0.13, "kind": "shallow donor"}], "formation_energy_with_fermi_level_at_valence_band_top_eV": {"+1": -1.54, "0": 2.98, "-1": 7.95}, "formation_energy_with_fermi_level_in_mid_gap_eV": 0.78, "growth_for_these_energies": {"favours_the_defect": "most", "chemical_potentials_from_elements_at_0_K_eV": {"Cl": -2.85, "O": -3.36}, "in_equilibrium_with": ["solid NaCl from the Materials Project", "solid GaO from our own calculations"]}}, "ground_state": {"method": "r²SCAN", "program": "our DFT code", "energy_above_hull_meV_per_atom": 0, "magnetic_order": "none"}, "notes_on_the_results": {"notes": ["Aligned by the mean electrostatic potential, HSE06's valence-band top lies 0.76 eV below r²SCAN's, and its conduction-band bottom 0.34 eV above r²SCAN's, whose gap is 3.56 eV with the supercell's settings. Unless it is said below, a deep level stays put while those edges move, so its depth changes by that edge's shift.", "The formation energies and levels are from single points in our DFT code with r²SCAN, at the same k-point, on the structures that VASP relaxed: the perfect cell's and the defect's at charges of +1 and −1. The elements' energies are our DFT code's too, as the chemical potentials are. The structures, the spins, the orbitals that decide which states count and the band masses are VASP's. So are r²SCAN's own gap and band edges above.", "The level (+1/0) is shallow: no deeper state of its electron was found by a search that began in PBEsol, and a hydrogen-like model with a calculated band mass of 0.37 free-electron masses binds it by roughly 0.13 eV. No negative state was found to be stable in the gap (though the crossing (+1/−1) lies only 0.09 eV inside the conduction band).", "At a charge of +1, it has 2 Ga at 2.35 Å and 3 Na at 2.56 to 3.24 Å, where O had 2 Ga at 1.85 Å and 3 Na at 2.31 to 3.01 Å, and lies 0.3 Å off the site.", "At a charge of −1 it or the atoms near it can rearrange, but the best such structure that was found misses being stable by 0.31 eV where it comes nearest: it has 2 Na at 2.41 to 2.49 Å, 2 Ga at 2.66 to 2.91 Å and 3 O at 2.91 Å, where O had 2 Ga at 1.85 Å, 2 Na at 2.31 to 2.33 Å and 1 O at 3.00 Å (of which 1 Ga is now 3.05 Å away), and lies 1.5 Å off the site, and one Na atom has moved 1.1 Å away from the defect's site.", "At a charge of −1 the extra electrons spread widely from each of the search's usual starting structures that settled in PBEsol, whose conduction band lies too low. So four distorted starting structures were relaxed again at a k-point where that band lies 0.85 eV higher. The lowest structure that kept those electrons localised was relaxed in r²SCAN at the usual k-point, and kept them there too.", "Cl₂ and O₂ are taken as no richer than at 1000 K and 1 bar, and all else is at 0 K. With the Fermi level less than 1.54 eV above the valence-band top its energy is below zero, so it would form until it had pushed the Fermi level back. The supercell's shape and volume were held, and the strain around this Cl reaches its images, so the formation energies may be too high or too low.", "Only the nearest neighbours are listed, so longer bonds may be left out. HSE06 often makes so wide a gap too narrow, by a few tenths of an eV or, in the widest, by over 2 eV, so levels may lie further from one edge or both than is given, and one just inside the true gap may be missed. The edges' error also passes into the formation energies of charged states, and of those with a shallow or localised carrier."]}, "run_times": {"this_property": ["Our DFT code, r²SCAN single point, 4 runs: from 7 s (16 atoms, 48 k-points) to 30 s (64 atoms, 1 k-point) on 4 vCPUs, summing to 67 s.", "Our DFT code, HSE06 single point with band energies (16 atoms, 36 k-points, bands at 1 k-point): 28 s on 16 vCPUs (Intel Xeon).", "Our DFT code, r²SCAN single point with band energies (16 atoms, 96 k-points, bands at 4 k-points): 17 s on 4 vCPUs (Intel Xeon 6975P-C).", "Our DFT code, r²SCAN DFPT Γ-point phonons, permittivity and Born charges with their ground state (16 atoms, 48 k-points, further k-points of its own for the field's response): 1.7 min on 4 vCPUs (Intel Xeon 6975P-C).", "pydefect, finite-size charge corrections, 13 runs: 2 to 3 s each on 4 vCPUs (Intel Xeon), summing to 27 s.", "Its runs, timed or not, include those on the perfect crystal, and any on an element, but not those behind its hull of competing phases."]}}